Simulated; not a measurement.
{"formula": "Sr2CaNpO6", "space_group": "P2_1/c", "property": "band gap", "method": {"name": "HSE06, without phonons or spin–orbit coupling", "program": "dft", "known_error": "We have no test on such magnets, and in our tests on four magnetic dioxides of actinides HSE06 missed the measured gap by 0.3 eV on average."}, "notes": ["The least direct gap is taken within one spin.", "Spin–orbit coupling, which is left out, splits a partly filled f shell, and may change this gap markedly.", "Coordinates of k are in the reciprocal axes of the conventional cell.", "The remaining notes are on the crystal's structure and ground state.", "A partly filled 5f shell has several states in r²SCAN, and a calculation can end in one that is up to 0.1 eV per atom above the lowest, with another gap and another ranking of the magnetic orders.", "The ground state's moments on neptunium are the spins alone, without the orbital moments that spin–orbit coupling brings. The real moments on neptunium, and their order, may be quite different, or they may vanish.", "r²SCAN puts the filled 5f levels of neptunium too high and the empty ones too low, so the real gap may be much wider than r²SCAN's, as it was by 1.5 to 2 eV in our tests of three dioxides.", "r²SCAN can choose the wrong magnetic order, or give one to a crystal that really has none."], "caution": "The crystal's structure or ground state is in some doubt; see the notes after the results.", "values": {"band_gap_eV": 4.24, "gap_type": "between opposite spins", "valence_top_at": "Γ", "conduction_bottom_at": "zone-boundary point k = (0.5, 0, 0)", "least_direct_gap_eV": 4.36, "least_direct_gap_at": "zone-boundary point k = (0.5, 0, 0)", "band_gap_with_spin_orbit_eV": null}, "structure": {"cell": {"a": 5.908, "b": 6.061, "c": 10.268, "beta": 124.99}, "sites": [["Sr", "4e", 0.2355, 0.0477, 0.7479], ["Ca", "2a", 0, 0, 0], ["Np", "2d", 0.5, 0, 0.5], ["O", "4e", 0.1708, 0.1889, 0.4524], ["O", "4e", 0.2548, 0.7208, 0.4413], ["O", "4e", 0.3662, 0.0398, 0.2661]], "relaxed_in": "r²SCAN", "starting_structure": "a calculated one from the Alexandria database"}, "ground_state": {"method": "r²SCAN", "program": "dft", "energy_above_hull_meV_per_atom": 0, "band_gap_eV": 2.25, "band_gap_with_spin_orbit_eV": 1.91, "magnetic_order": "ferromagnetic", "kind_of_order_is_decided_in_this_method": false}, "notes_on_the_results": {"notes": ["The valence top is in the minority spin, and the conduction bottom in the other.", "HSE06 with spin–orbit coupling isn't set up here for magnets. The change that the coupling makes in r²SCAN would leave a gap of 3.91 eV, but what it does to this partly filled shell there needn't hold in HSE06.", "The remaining notes are on the crystal's structure and ground state.", "The magnetic order is undecided, since the lowest states are too close to rank with confidence."]}, "run_times": {"this_property": ["HSE06 single point with band energies, 2 runs (20 atoms, 24 k-points, bands at 5 k-points, spin-polarised): 3.8 to 4.7 min each on 16 vCPUs.", "PBEsol+U single point, 2 runs (20 atoms, 8 k-points, spin-polarised): 7 to 8 s each on 4 vCPUs (AMD EPYC).", "PBEsol+U search for the lowest filling of the orbitals (20 atoms, 8 k-points, spin-polarised, light settings): 81 s on 4 vCPUs (AMD EPYC).", "Together these used 2.4 vCPU-hours."]}}